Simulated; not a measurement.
{"formula": "As2S3", "space_group": "P2_1/c", "property": "the band gap as a Kohn–Sham gap plus an explicit derivative discontinuity", "method": {"name": "the GLLB-SC potential, starting from the crystal as relaxed in r²SCAN+rVV10", "program": "GPAW 26.7.0", "run_in": "GLLB-SC", "in_general": "Kuisma and colleagues' potential (2010) models exact exchange, and jumps when an electron is added. It runs self-consistently on the ground state's structure, in any antiferromagnetic order, without spin–orbit coupling. Against measured gaps (Tran and Blaha's list, 2017), at measured cells, ours err by 0.35 eV without bias for 29 common s–p semiconductors. They average 0.8 eV too high for 19 wide-gap insulators, and 0.9 too low for four copper(I) compounds. GPAW gives the levels and the discontinuity, and our own scripts find the band edges. Any check in JDFTx uses pseudopotentials from an atomic solver of our own, since it can't read GPAW's files."}, "structure": {"cell": {"a": 4.28, "b": 9.634, "c": 12.196, "beta": 110.06}, "sites": [["As", "4e", 0.0988, 0.3074, 0.2342], ["As", "4e", 0.3759, 0.179, 0.0129], ["S", "4e", 0.0572, 0.706, 0.1224], ["S", "4e", 0.1669, 0.1027, 0.1516], ["S", "4e", 0.3868, 0.6222, 0.9006]], "relaxed_in": "r²SCAN+rVV10", "starting_structure": "a measured one from the Crystallography Open Database"}, "values": {"band_gap_in_GLLB-SC_in_eV": 3.11, "excess_of_the_least_direct_gap_over_the_band_gap_in_GLLB-SC_in_eV": 0.2}, "notes_on_the_results": {"notes": ["Band gap in GLLB-SC, by GPAW, on the structure that r²SCAN+rVV10 gave: 3.11 eV, indirect, from the zone-boundary point k = (0.5, 0, 0) to a point near k = (0.07, 0.24, −0.32). The least direct gap is 3.30 eV, at Γ. Here k is in the reciprocal axes of the conventional cell.", "The Kohn–Sham levels lie 2.18 eV apart, and the derivative discontinuity raises the empty ones by 0.93 eV.", "Band gap in r²SCAN+rVV10 itself, by our DFT code in the ground state: 2.08 eV, indirect, from the zone-boundary point k = (0.5, 0, 0) to a point near k = (0.07, 0.29, −0.31)."]}, "run_times": {"this_calculation": ["GPAW, GLLB-SC ground state and band-edge search (20 atoms, 20 k-points): 16 min on 16 vCPUs (Intel Xeon)."]}}